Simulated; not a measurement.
{"formula": "BaGe6", "space_group": "Cmcm", "property": "electric field gradients and quadrupole couplings", "method": {"name": "r²SCAN", "program": "dft", "known_error": "In our tests on 74 crystals, 83 quadrupole couplings of various elements lay typically 10% from the measured ones, and within 25% four times in five, though small ones can be far off."}, "notes": ["The gradients are for atoms at rest. Vzz is the tensor's principal value of largest size. A coupling is the size of eQVzz/h, for the isotope's tabulated quadrupole moment Q (Stone, IAEA, INDC(NDS)-0833, 2021). A site's number counts its element's sites in the structure's order."], "caution": "Some of these results are doubtful; see the notes after them.", "structure": {"cell": {"a": 4.766, "b": 10.827, "c": 12.526}, "sites": [["Ba", "4c", 0, 0.2281, 0.25], ["Ge", "8f", 0, 0.0564, 0.6474], ["Ge", "8f", 0, 0.2515, 0.5374], ["Ge", "8f", 0, 0.4762, 0.5987]], "relaxed_in": "r²SCAN", "starting_structure": "a measured one from the Crystallography Open Database"}, "values": {"sites": {"Ba": {"Vzz_1e21_V_per_m2": 3.76, "asymmetry": 0.48, "Vzz_axis": "along a", "isotope": "137Ba", "quadrupole_coupling_size_MHz": 21.5, "highest_NQR_line_MHz": 11.1}, "Ge1": {"Vzz_1e21_V_per_m2": 5.24, "asymmetry": 0.98, "isotope": "73Ge", "quadrupole_coupling_size_MHz": 24.8, "highest_NQR_line_MHz": 3.8}, "Ge2": {"Vzz_1e21_V_per_m2": -4.38, "asymmetry": 0.18, "isotope": "73Ge", "quadrupole_coupling_size_MHz": 20.8, "highest_NQR_line_MHz": 3.45}, "Ge3": {"Vzz_1e21_V_per_m2": 5.75, "asymmetry": 0.66, "isotope": "73Ge", "quadrupole_coupling_size_MHz": 27.2, "highest_NQR_line_MHz": 4.37}}}, "ground_state": {"method": "r²SCAN", "program": "dft", "energy_above_hull_meV_per_atom": 91, "magnetic_order": "none"}, "notes_on_the_results": {"notes": ["At Ge1, Ge2 and Ge3, a coarser mesh of k-points may change the gradient by up to a quarter, or by 0.04 × 10²¹ V/m² where it is small.", "Where the asymmetry is near 1, Vzz's sign and axis say little."]}, "run_times": {"this_property": ["r²SCAN single point with electric field gradients, 2 runs (14 atoms): 13 s (324 k-points) and 16 s (640 k-points) on 16 vCPUs (AMD EPYC)."]}}